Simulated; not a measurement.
{"material": "amorphous SiO₂/largely crystalline HfO₂ with an oxide layer of 75% Zr and 25% B", "family": "dipole layers between amorphous silica and largely crystalline hafnia", "design": {"dopant": "B", "codopant": "Zr", "share": 75}, "added_cations_1e14_per_cm2": {"B": 1.81, "Zr": 5.44}, "method": "Learned potentials made this structure. NEP89 quenched the two films, and PET-MAD relaxed them, and then, with every mass set to 25 u, melted the middle of the stack at 5000 K, held it at 3200 K for 4.5 ps, cooled it to 1400 K in 9 ps and then to 100 K, and relaxed it. r²SCAN at 500 eV (PAW, Γ point, dipole correction) then relaxed it for up to 12 steps, towards 0.12 eV/Å. Atoms tagged 0 stayed where the potentials put them, and those tagged 2 moved as one body. The undoped stacks' and crystalline oxides' values were calculated beforehand in the DFT code, with the same PAW files. A threshold shift is the vacuum step of a blank, which is the same stack with a layer of HfO₂, less this stack's.", "check_against_measurements": "This method missed its check: for six elements, differences between mean shifts were 0.32 V off, where 0.25 was allowed and predicting no change gives 0.44. That supports a large change's direction, and not its size. The other quantities are unchecked. No measured shift was compared for B. No measured shift was compared for Zr.", "limits": "There is no silicon channel, gate metal or fixed charge, and the layer was put at the interface by hand. The potentials have no explicit long-range electrostatics. PET-MAD's energies favour large dipoles more than r²SCAN's do, so it probably exaggerates differences between layers. The slab's free faces can set its gap. The melt's height is fixed by an assumed volume for each oxide, which the added thickness mostly repeats.", "note": "This is one small glass. Its step scatters from glass to glass by 0.6 to 1.2 V, depending on the layer, so only the mean of many is a prediction. A state's shares are as the DFT code divides it among the atoms, and another division would give other shares.", "zero_of_the_shifts": "The blank only adds HfO₂ to HfO₂, which should shift nothing, yet its vacuum step lies 0.26 ± 0.05 V from that of the stack with no layer, for an unknown cause. So the zero of these shifts is unsure by about that much, and those from the blank were mostly more negative than the measured ones. This layer's mean shift is negative from the blank and positive from the stack with no layer, so the calculation doesn't show which way it moves a threshold.", "threshold_shift_of_all_cells_V": {"mean": -0.106, "standard_error": 0.074, "cells": 128, "mean_from_the_stack_with_no_layer": 0.158}, "r2SCAN": {"vacuum_step_hafnia_less_silica_eV": -1.952, "slab_gap_eV": 3.695, "highest_filled_state_shares": {"O": 0.95, "Si": 0.04, "Hf": 0.0, "Zr": 0.01, "B": 0.0}, "lowest_empty_state_shares": {"O": 0.34, "Si": 0.02, "Hf": 0.12, "Zr": 0.49, "B": 0.02}, "threshold_shift_V": 0.587, "largest_force_left_eV_per_angstrom": 0.096, "dopants": {"B": {"effective_coordination_number": 2.98, "oxygen_bond_angstrom": 1.373, "share_of_its_oxygens_on_Si": 0.0, "share_of_its_oxygens_on_Hf": 1.0}, "Zr": {"effective_coordination_number": 5.09, "oxygen_bond_angstrom": 2.078, "share_of_its_oxygens_on_Si": 0.56, "share_of_its_oxygens_on_Hf": 0.4}}, "Si_O_Si_bridges": 38, "oxygens_on_one_Si": 20, "O_O_bonds": 0}, "structure_from_the_learned_potentials": {"cell_angstrom": [10.5, 10.5, 29.0], "elements": "O O O O O Si Si O Si Si Si Si O O O O O O Si O O O Si O Si Si O Si Si O O O O O O Si O O O O Si O O O O Si Si Si O O O Si Si Si O O O O O O O Si O O O Si O O Si Si O O Hf O O O Hf Hf O O O O Hf O O Hf O O Hf O Hf O O O Hf O O O O O Hf Hf O O O O O O O Hf O O O O O O O Hf Hf Hf Hf O O O O O Hf O O Hf Hf O O Hf Hf O O Hf Hf O Hf Hf O O O O O O O Zr B Zr O Zr O O O O Zr O Zr Zr O O B O O", "tags": "00011101110100101100001110110011101000110001010010101100001001111000111112211211212111211122221112222112222221121112112221112222221211211211122111111111111111111111111", "positions_angstrom": [[0.65, 7.372, 8.587], [7.923, 1.244, 8.816], [8.606, 9.774, 5.803], [3.493, 3.156, 12.193], [2.974, 10.216, 10.889], [6.677, 6.591, 9.965], [7.054, 9.508, 6.245], [6.722, 7.982, 10.741], [8.069, 2.812, 9.135], [3.561, 8.827, 11.512], [3.577, 5.791, 7.178], [0.053, 0.567, 12.786], [9.646, 9.429, 8.11], [1.666, 3.479, 5.251], [9.218, 7.836, 10.367], [0.365, 2.667, 7.349], [7.673, 3.74, 12.687], [3.469, 7.697, 10.332], [6.63, 6.561, 6.981], [2.725, 1.775, 6.872], [2.504, 6.864, 6.578], [7.392, 6.573, 8.425], [4.502, 2.45, 13.214], [0.814, 1.039, 11.427], [6.672, 2.71, 19.057], [6.426, 0.661, 8.553], [5.664, 0.48, 9.959], [7.793, 4.0, 11.102], [10.016, 9.482, 6.542], [9.395, 3.806, 5.478], [9.105, 3.378, 10.291], [7.553, 5.59, 10.969], [4.992, 9.443, 12.024], [0.58, 0.2, 6.359], [3.716, 1.383, 14.1], [1.262, 1.297, 7.362], [8.175, 3.65, 7.791], [7.003, 2.709, 5.552], [6.758, 3.233, 10.073], [5.186, 5.872, 9.943], [0.353, 3.848, 6.202], [1.536, 0.612, 8.791], [5.041, 6.431, 7.269], [5.68, 1.541, 12.461], [3.737, 4.37, 6.432], [0.858, 6.336, 16.274], [5.783, 1.675, 5.861], [3.136, 2.977, 5.867], [3.693, 2.436, 16.606], [4.432, 2.27, 5.134], [0.979, 1.064, 14.106], [7.929, 3.869, 6.204], [3.56, 6.086, 10.015], [1.525, 0.098, 10.316], [6.676, 9.743, 7.818], [6.801, 7.912, 6.076], [5.627, 1.62, 7.495], [6.175, 0.134, 5.419], [2.268, 6.952, 15.831], [0.434, 5.36, 6.819], [0.163, 8.031, 6.126], [10.228, 8.461, 9.312], [0.727, 9.234, 10.285], [5.313, 6.378, 13.242], [0.086, 4.971, 15.708], [0.928, 6.899, 7.032], [2.892, 5.455, 8.609], [7.207, 5.324, 6.094], [5.91, 0.152, 11.517], [2.428, 4.384, 12.433], [2.678, 5.33, 11.145], [2.771, 5.181, 13.782], [6.758, 10.447, 16.487], [1.543, 0.136, 21.853], [10.287, 8.241, 23.863], [4.592, 5.429, 15.896], [5.44, 3.573, 16.218], [3.29, 1.552, 22.337], [1.453, 8.842, 18.203], [6.265, 1.654, 15.653], [6.792, 0.183, 23.808], [8.59, 6.325, 18.034], [10.288, 6.801, 22.34], [1.139, 6.089, 17.948], [5.332, 1.737, 18.845], [8.354, 5.351, 19.784], [5.039, 7.916, 22.05], [9.154, 3.904, 18.682], [1.448, 10.369, 19.677], [4.604, 6.773, 17.97], [5.04, 9.389, 23.438], [8.551, 5.387, 21.854], [3.29, 0.183, 23.81], [8.536, 7.913, 22.052], [3.454, 2.635, 18.716], [3.178, 1.224, 20.193], [2.92, 9.796, 16.031], [6.786, 8.242, 23.866], [5.039, 2.667, 22.046], [6.791, 5.432, 23.809], [5.04, 4.138, 23.437], [1.683, 5.229, 19.754], [3.446, 9.278, 19.479], [10.292, 5.432, 23.814], [3.29, 5.434, 23.811], [3.29, 8.243, 23.864], [8.551, 0.136, 21.854], [1.542, 5.386, 21.854], [10.292, 0.181, 23.811], [10.253, 7.628, 18.38], [8.206, 0.169, 17.733], [8.54, 2.664, 22.051], [4.784, 4.157, 18.134], [1.758, 1.196, 17.996], [10.374, 1.129, 20.164], [1.539, 7.914, 22.053], [7.086, 3.126, 17.529], [3.408, 8.584, 17.487], [3.288, 6.803, 22.339], [6.787, 6.803, 22.34], [1.54, 9.388, 23.439], [3.154, 6.534, 20.169], [6.618, 4.089, 19.915], [5.395, 3.487, 14.097], [5.044, 0.14, 21.853], [10.292, 2.992, 23.861], [8.54, 9.387, 23.439], [6.788, 2.993, 23.863], [1.542, 2.664, 22.05], [1.542, 4.138, 23.438], [8.571, 0.015, 19.716], [3.292, 2.992, 23.863], [6.689, 6.538, 20.203], [4.953, 5.509, 19.676], [6.789, 1.554, 22.338], [0.866, 2.442, 16.269], [7.122, 5.009, 15.672], [8.543, 4.138, 23.438], [5.107, 10.318, 19.701], [6.848, 9.508, 19.963], [2.505, 1.075, 15.571], [10.291, 1.551, 22.337], [5.041, 5.388, 21.852], [3.322, 4.061, 20.117], [7.642, 10.278, 14.721], [10.307, 6.316, 20.149], [8.739, 2.959, 15.206], [1.474, 3.477, 18.416], [10.263, 7.518, 16.385], [8.333, 8.493, 12.018], [1.197, 2.425, 17.591], [6.953, 5.52, 13.665], [9.4, 1.715, 13.094], [8.722, 4.44, 16.796], [4.75, 7.741, 15.883], [2.938, 8.21, 12.867], [10.04, 9.134, 19.708], [8.137, 7.034, 13.357], [3.638, 6.9, 14.198], [5.185, 9.79, 17.635], [7.488, 1.554, 13.875], [0.058, 3.022, 14.384], [0.936, 3.814, 12.776], [7.364, 1.676, 20.1], [4.754, 6.562, 16.606], [9.941, 9.608, 12.751], [7.434, 10.442, 12.011]]}, "structure_after_r2SCAN": {"cell_angstrom": [10.5, 10.5, 29.0], "elements": "O O O O O Si Si O Si Si Si Si O O O O O O Si O O O Si O Si Si O Si Si O O O O O O Si O O O O Si O O O O Si Si Si O O O Si Si Si O O O O O O O Si O O O Si O O Si Si O O Hf O O O Hf Hf O O O O Hf O O Hf O O Hf O Hf O O O Hf O O O O O Hf Hf O O O O O O O Hf O O O O O O O Hf Hf Hf Hf O O O O O Hf O O Hf Hf O O Hf Hf O O Hf Hf O Hf Hf O O O O O O O Zr B Zr O Zr O O O O Zr O Zr Zr O O B O O", "tags": "00011101110100101100001110110011101000110001010010101100001001111000111112211211212111211122221112222112222221121112112221112222221211211211122111111111111111111111111", "positions_angstrom": [[0.65, 7.372, 8.587], [7.923, 1.244, 8.816], [8.606, 9.774, 5.803], [3.33, 3.145, 12.047], [2.924, 10.273, 10.917], [6.644, 6.619, 9.938], [7.054, 9.508, 6.245], [6.674, 8.026, 10.683], [8.047, 2.818, 9.128], [3.496, 8.847, 11.465], [3.577, 5.791, 7.178], [-0.076, 0.619, 12.678], [9.646, 9.429, 8.11], [1.666, 3.479, 5.251], [9.189, 7.852, 10.359], [0.365, 2.667, 7.349], [7.578, 3.759, 12.649], [3.448, 7.752, 10.249], [6.63, 6.561, 6.981], [2.725, 1.775, 6.872], [2.504, 6.864, 6.578], [7.392, 6.573, 8.425], [4.343, 2.447, 13.078], [0.69, 1.078, 11.324], [6.485, 2.739, 18.883], [6.426, 0.661, 8.553], [5.592, 0.468, 9.907], [7.742, 4.019, 11.068], [10.016, 9.482, 6.542], [9.395, 3.806, 5.478], [9.063, 3.403, 10.289], [7.489, 5.615, 10.979], [4.929, 9.433, 12.012], [0.58, 0.2, 6.359], [3.566, 1.378, 13.968], [1.262, 1.297, 7.362], [8.175, 3.65, 7.791], [7.003, 2.709, 5.552], [6.716, 3.255, 10.032], [5.159, 5.898, 9.937], [0.353, 3.848, 6.202], [1.536, 0.612, 8.791], [5.041, 6.431, 7.269], [5.551, 1.551, 12.36], [3.737, 4.37, 6.432], [0.674, 6.372, 16.079], [5.783, 1.675, 5.861], [3.136, 2.977, 5.867], [3.524, 2.468, 16.451], [4.432, 2.27, 5.134], [0.837, 1.148, 13.975], [7.929, 3.869, 6.204], [3.537, 6.133, 9.992], [1.483, 0.11, 10.304], [6.676, 9.743, 7.818], [6.801, 7.912, 6.076], [5.627, 1.62, 7.495], [6.175, 0.134, 5.419], [2.105, 6.971, 15.684], [0.434, 5.36, 6.819], [0.163, 8.031, 6.126], [10.222, 8.457, 9.312], [0.729, 9.221, 10.286], [5.146, 6.384, 13.057], [-0.116, 5.03, 15.488], [0.928, 6.899, 7.032], [2.892, 5.455, 8.609], [7.207, 5.324, 6.094], [5.818, 0.147, 11.463], [2.285, 4.385, 12.319], [2.627, 5.426, 11.132], [2.605, 5.098, 13.726], [6.536, 10.43, 16.291], [1.334, 0.151, 21.655], [10.079, 8.256, 23.665], [4.469, 5.479, 15.723], [5.266, 3.598, 16.059], [3.082, 1.567, 22.138], [1.248, 8.844, 18.038], [6.102, 1.667, 15.51], [6.583, 0.197, 23.61], [8.377, 6.348, 17.83], [10.08, 6.816, 22.141], [0.912, 6.09, 17.745], [5.142, 1.779, 18.686], [8.153, 5.396, 19.59], [4.83, 7.93, 21.851], [8.994, 3.948, 18.525], [1.234, 10.387, 19.48], [4.462, 6.817, 17.79], [4.831, 9.404, 23.24], [8.342, 5.402, 21.655], [3.081, 0.198, 23.611], [8.328, 7.928, 21.853], [3.268, 2.672, 18.55], [2.981, 1.238, 19.995], [2.708, 9.833, 15.898], [6.577, 8.256, 23.668], [4.83, 2.682, 21.848], [6.582, 5.446, 23.61], [4.831, 4.153, 23.238], [1.473, 5.248, 19.562], [3.232, 9.295, 19.304], [10.084, 5.447, 23.615], [3.081, 5.448, 23.613], [3.082, 8.258, 23.666], [8.342, 0.15, 21.655], [1.333, 5.4, 21.656], [10.083, 0.196, 23.613], [10.043, 7.656, 18.178], [7.97, 0.148, 17.544], [8.331, 2.679, 21.853], [4.592, 4.192, 17.954], [1.534, 1.218, 17.8], [10.165, 1.143, 19.973], [1.33, 7.929, 21.854], [6.912, 3.167, 17.368], [3.202, 8.59, 17.314], [3.079, 6.818, 22.14], [6.578, 6.817, 22.141], [1.331, 9.403, 23.24], [2.937, 6.558, 19.954], [6.422, 4.116, 19.736], [5.215, 3.504, 13.95], [4.836, 0.154, 21.655], [10.083, 3.006, 23.662], [8.331, 9.402, 23.24], [6.579, 3.008, 23.664], [1.334, 2.679, 21.851], [1.333, 4.152, 23.24], [8.348, 0.023, 19.52], [3.083, 3.007, 23.664], [6.485, 6.565, 20.011], [4.754, 5.54, 19.48], [6.58, 1.569, 22.139], [0.724, 2.543, 16.093], [6.97, 5.015, 15.503], [8.334, 4.152, 23.24], [4.892, 10.339, 19.501], [6.628, 9.529, 19.798], [2.33, 1.113, 15.429], [10.082, 1.566, 22.138], [4.832, 5.403, 21.654], [3.126, 4.092, 19.94], [7.481, 10.291, 14.566], [10.105, 6.358, 19.955], [8.608, 2.952, 15.092], [1.276, 3.494, 18.275], [10.094, 7.564, 16.185], [8.257, 8.54, 11.972], [1.007, 2.466, 17.42], [6.809, 5.576, 13.519], [9.263, 1.756, 12.953], [8.557, 4.442, 16.627], [4.583, 7.791, 15.696], [2.795, 8.202, 12.764], [9.817, 9.15, 19.515], [7.98, 7.112, 13.336], [3.484, 6.851, 14.05], [4.962, 9.813, 17.469], [7.361, 1.587, 13.756], [-0.093, 3.108, 14.214], [0.762, 3.868, 12.572], [7.192, 1.707, 19.908], [4.616, 6.618, 16.428], [9.854, 9.644, 12.703], [7.354, 10.488, 11.927]]}, "run_times": ["melt and quench of 2 cells with the learned potential PET-MAD, 64 runs (167 atoms): 2,121 to 6,222 s each on 4 vCPUs (AMD EPYC, Intel Xeon).", "r²SCAN relaxation, 128 runs (167 atoms): 126 to 1,137 s each on 16 vCPUs (AMD EPYC, Intel Xeon).", "HSE06 single point, 4 runs (167 atoms): 639 to 1,405 s each on 16 vCPUs (AMD EPYC, Intel Xeon)."]}